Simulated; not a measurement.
{"formula": "Sc3RuC4", "space_group": "C2/m", "property": "Seebeck coefficient against doping and temperature", "of": {"carriers": "holes"}, "method": {"name": "Boltzmann equation at a constant relaxation time, on HSE06's bands with spin–orbit coupling, as our own script fitted them to its levels and r²SCAN's", "program": "The DFT code and BoltzTraP2 26.3.1", "known_error": "In our tests on five undoped semimetals at 300 K, it had the wrong sign in two, and missed the measured coefficients by 8 to 79 μV/K, while it gave another, Fe₂VAl, a false gap of about 1 eV. In later tests with the DFT code on ScAs and WSi₂, whose bands overlap by over 1 eV, it had the right signs, and missed their small coefficients by up to 7 μV/K. Our only test on a doped crystal whose bands overlap by over 0.1 eV in r²SCAN was Cu₃SbSe₄, which is really a semiconductor, and there it missed measured coefficients by up to 370 μV/K."}, "notes": ["Each mass is that of one parabolic band with as many holes and the same conductivity or Seebeck coefficient. Those are of the holes alone, and count the undoped crystal's own among them.", "The values without an axis are for grains of all orientations side by side. In so low a symmetry the axes are the conductivity's principal ones, which are found anew at each doping and temperature.", "While one sign of carrier conducts, the coefficient depends on how the relaxation time changes with energy, and not on its length. The second set of values has scattering in proportion to the density of states, which in doped crystals missed measurements by more, nearly always falling short, and sometimes had the wrong sign. Among undoped semimetals it had the measured sign in CoSi, NbP, NbAs, TaAs and ScAs, but on r²SCAN's bands not in Fe₂VAl.", "Doping only moves the Fermi level in the static crystal's bands, which is crude at 10²¹ per cm³. Phonon drag and polarons are left out, and whether the crystal can be so doped or so heated isn't calculated."], "caution": "Some of these results are doubtful; see the notes after them.", "values": {"seebeck_coefficient_microvolt_per_K": null}, "structure": {"cell": {"a": 12.803, "b": 4.471, "c": 6.678, "beta": 105.13}, "sites": [["Sc", "2a", 0, 0, 0], ["Sc", "2c", 0, 0, 0.5], ["Sc", "4i", 0.3094, 0, 0.4044], ["Sc", "4i", 0.3113, 0, 0.9061], ["Ru", "4i", 0.4997, 0, 0.2641], ["C", "8j", 0.1285, 0.1596, 0.315], ["C", "8j", 0.1294, 0.1592, 0.8138]], "relaxed_in": "r²SCAN", "starting_structure": "a measured one from the Crystallography Open Database"}, "ground_state": {"method": "r²SCAN", "program": "dft", "energy_above_hull_meV_per_atom": 0, "magnetic_order": "none"}, "notes_on_the_results": {"notes": ["The fit to HSE06's levels misses by more than our check allows. The interpolation misses further points by about 13 meV and puts a band edge 51 meV beyond every calculated level, which is more than our check allows. So the figures are only a guide, and aren't counted as this crystal's values.", "The bands are r²SCAN's, corrected by a fit to HSE06's own levels at 66 k-points. Near the edges the fit misses a point that is left out of it by about 103 meV, on average.", "The bands have an overlap of 1.03 eV, against an overlap of 0.81 eV in r²SCAN with spin–orbit coupling. A narrow gap or an overlap can change much with the method, and these results with it. HSE06 was made self-consistent on a thin k-mesh, which can widen a narrow gap by about 0.05 eV.", "Within 0.3 eV of their top, the valence bands have maxima at Γ (one valley).", "BoltzTraP2 interpolated the bands from 591 k-points that symmetry leaves distinct, and misses further points in and around the overlap by about 13 meV.", "If the real crystal has a gap, even HSE06 may leave it too narrow or closed, since the structure was relaxed without one, which can move the bonds that set it.", "The undoped crystal's own electrons and holes change the coefficient by 10 μV/K or more up to 10²¹ per cm³ at 300 K, up to 10²¹ at 600 K and up to 10²¹ at 900 K, and the second set's often at heavier doping and lower temperature too. Those values hang on the overlap, and on giving electrons and holes the same relaxation time.", "The undoped values hang on the overlap, and the coefficient above all on the assumption that electrons and holes have the same relaxation time.", "The highest power factor is sought among the dopings of 10¹⁷ to 10²¹ per cm³ that give the coefficient the carriers' own sign, and leave the Fermi level within 0.5 eV of the overlap. At 300, 600 and 900 K it is still rising at one of those limits. At 300, 600 and 900 K its coefficient is under 100 μV/K in size, so the carriers' own conduction of heat would leave a poor thermoelectric."]}, "run_times": {"this_property": ["r²SCAN+SOC single point with band energies, 10 runs (16 atoms, 288 k-points): from 22 s (bands at 36 k-points) to 53 s (bands at 102 k-points) on 16 vCPUs (AMD EPYC), summing to 7.1 min.", "Gaussian-process model of a hybrid's correction to the bands, 5 runs: 1 to 2 s each on 4 vCPUs (AMD EPYC), summing to 8 s.", "HSE06+SOC single point with band energies, 4 runs (16 atoms, 30 k-points, light settings): from 1.7 min to 2.4 min (both of those: bands at 12 k-points) on 16 vCPUs (AMD EPYC), summing to 8.0 min.", "BoltzTraP2, band interpolation and Boltzmann transport (16 atoms, 14 bands, 591 irreducible k-points): 8 s on 4 vCPUs (AMD EPYC).", "BoltzTraP2, band interpolation and search for valleys (16 atoms, 14 bands, 591 irreducible k-points): 6 s on 4 vCPUs (AMD EPYC).", "Together these used 4.1 vCPU-hours."]}}